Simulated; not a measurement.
{"formula": "Sr2ScAlO5", "space_group": "Ima2", "property": "Seebeck coefficient against doping and temperature", "of": {"carriers": "holes"}, "method": {"name": "Boltzmann equation at a constant relaxation time, on HSE06's bands with spin–orbit coupling, as our own script fitted them to its levels and r²SCAN's", "program": "The DFT code and BoltzTraP2 26.3.1", "known_error": "In our only tests with gaps over 1 eV in r²SCAN, on three oxides and TiCoSb, whose gaps reach 2.2 eV, it fell short of all 14 measured coefficients, typically by a third."}, "notes": ["BoltzTraP2 interpolated the bands from 132 k-points that symmetry leaves distinct, and misses further points near the edges by about 2 meV.", "Each mass is that of one parabolic band with as many holes and the same conductivity or Seebeck coefficient.", "While one sign of carrier conducts, the coefficient depends on how the relaxation time changes with energy, and not on its length. The second set of values has scattering in proportion to the density of states, which in doped crystals missed measurements by more, nearly always falling short, and sometimes had the wrong sign.", "The highest power factor is sought among the dopings of 10¹⁷ to 10²¹ per cm³ that give the coefficient the carriers' own sign, and leave the Fermi level within 0.5 eV of the gap.", "Doping only moves the Fermi level in the static crystal's bands, which is crude at 10²¹ per cm³. Phonon drag and polarons are left out, and whether the crystal can be so doped or so heated isn't calculated.", "The remaining notes are on the crystal's structure and ground state.", "The gap in r²SCAN is typically 20 to 30% too narrow, by our tests."], "caution": "Some of these results are doubtful; see the notes after them.", "structure": {"cell": {"a": 14.793, "b": 5.899, "c": 5.667}, "sites": [["Sr", "8c", 0.1147, 0.0177, 0], ["Sc", "4a", 0, 0, 0.4964], ["Al", "4b", 0.25, 0.5741, 0.0169], ["O", "4b", 0.25, 0.6981, 0.3066], ["O", "8c", 0.0132, 0.7478, 0.248], ["O", "8c", 0.1475, 0.0692, 0.4848]], "relaxed_in": "r²SCAN", "starting_structure": "a guess, made by putting other elements into another crystal's structure, and relaxing or resizing it with learned potentials"}, "values": {"net_doping_per_cm3": [1e+18, 1e+19, 1e+20, 1e+21], "seebeck_coefficient_microvolt_per_K": {"300 K": [602, 404, 215, 74], "600 K": [694, 496, 301, 120], "900 K": [739, 541, 344, 153]}, "seebeck_coefficient_with_scattering_by_density_of_states_microvolt_per_K": {"300 K": [544, 346, 156, 64], "600 K": [645, 448, 255, 95], "900 K": [697, 498, 302, 118]}, "seebeck_coefficient_by_axis_microvolt_per_K": {"a": {"300 K": [597, 401, 223, 71], "600 K": [709, 513, 319, 148], "900 K": [847, 650, 457, 304]}, "b": {"300 K": [606, 409, 219, 76], "600 K": [697, 498, 303, 121], "900 K": [739, 541, 343, 151]}, "c": {"300 K": [600, 402, 213, 74], "600 K": [693, 495, 300, 120], "900 K": [739, 540, 343, 153]}}, "conductivity_over_relaxation_time_1e18_per_ohm_m_s": {"300 K": [0.027, 0.26, 2.5, 20], "600 K": [0.022, 0.22, 2.1, 19], "900 K": [0.019, 0.19, 1.9, 17]}, "conductivity_over_relaxation_time_by_axis_1e18_per_ohm_m_s": {"a": {"300 K": [0.00017, 0.0017, 0.015, 0.15], "600 K": [0.00015, 0.0015, 0.014, 0.14], "900 K": [0.00017, 0.0017, 0.017, 0.18]}, "b": {"300 K": [0.025, 0.25, 2.4, 20], "600 K": [0.022, 0.21, 2.1, 19], "900 K": [0.019, 0.19, 1.9, 17]}, "c": {"300 K": [0.054, 0.54, 5.1, 40], "600 K": [0.044, 0.44, 4.3, 38], "900 K": [0.039, 0.39, 3.8, 35]}}, "fermi_level_below_the_valence_band_top_eV": {"300 K": [-0.12, -0.06, 0.01, 0.12], "600 K": [-0.3, -0.18, -0.05, 0.11], "900 K": [-0.5, -0.32, -0.13, 0.08]}, "conductivity_mass_in_electron_masses": {"300 K": [1.1, 1.1, 1.1, 1.4], "600 K": [1.3, 1.3, 1.3, 1.5], "900 K": [1.5, 1.5, 1.5, 1.6]}, "seebeck_mass_in_electron_masses": {"300 K": [2.3, 2.3, 2.3, 2.6], "600 K": [2.4, 2.4, 2.4, 2.3], "900 K": [2.2, 2.2, 2.2, 2.1]}, "highest_power_factor_over_relaxation_time_1e10_W_per_m_K2_s": {"300 K": 13, "600 K": 30, "900 K": 41}, "doping_at_that_power_factor_per_cm3": {"300 K": 3e+20, "600 K": 6e+20, "900 K": 8e+20}, "seebeck_coefficient_at_that_power_factor_microvolt_per_K": {"300 K": 134, "600 K": 160, "900 K": 174}, "gap_of_these_bands_eV": 4.91}, "ground_state": {"method": "r²SCAN", "program": "dft", "energy_above_hull_meV_per_atom": 0, "magnetic_order": "none"}, "notes_on_the_results": {"notes": ["The bands are r²SCAN's, corrected by a fit to HSE06's own levels at 36 k-points. Near the edges the fit misses a point that is left out of it by about 7 meV, on average.", "The bands have a gap of 4.91 eV, against a gap of 3.88 eV in r²SCAN with spin–orbit coupling.", "Within 0.3 eV of their top, the valence bands have maxima at the zone-boundary point k = (1, 0, 0) (one valley) and at Γ (one valley, 0.05 eV lower). Here k is in the reciprocal axes of the conventional cell. Valleys with a barrier of under 15 meV between them count as one.", "The values without an axis are for grains of all orientations side by side. It can conduct under 5% as well along a as it does at best, so the coefficient there is of little use."]}, "run_times": {"this_property": ["r²SCAN+SOC single point with band energies, 5 runs (18 atoms, 32 k-points): from 10 s (bands at 4 k-points) to 62 s (bands at 78 k-points) on 16 vCPUs, summing to 2.4 min.", "Gaussian-process model of a hybrid's correction to the bands, 3 runs: 2 to 3 s each on 4 vCPUs (AMD EPYC), summing to 7 s.", "HSE06+SOC single point with band energies, 2 runs (18 atoms, 16 k-points, light settings): 1.9 min (bands at 12 k-points) and 2.8 min (bands at 18 k-points) on 16 vCPUs (AMD EPYC).", "BoltzTraP2, band interpolation and Boltzmann transport (18 atoms, 22 bands, 132 irreducible k-points): 10 s on 4 vCPUs (AMD EPYC).", "BoltzTraP2, band interpolation and search for valleys (18 atoms, 22 bands, 132 irreducible k-points): 4 s on 4 vCPUs (AMD EPYC).", "Together these used 1.9 vCPU-hours."]}}